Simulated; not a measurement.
{"formula": "Ca2Ge3O8", "space_group": "C2/m", "property": "spin–orbit splittings at the band edges", "method": {"name": "r²SCAN with spin–orbit coupling", "program": "dft", "known_error": "In our tests on 11 semiconductors with no atom heavier than tellurium, r²SCAN's split-off energies were typically 5% under the measured ones (in Carrier and Wei, arXiv:cond-mat/0403409), while its gaps are usually too narrow, and its spin splittings have had only one test against measurement (Sakano et al., arXiv:1205.3005)."}, "notes": ["The bands, and so the gap, were made self-consistent with spin–orbit coupling, with no atom moved.", "The crystal has an inversion, which with time reversal keeps every level twofold, so no band's spins are split.", "Coordinates of k are in the reciprocal axes of the conventional cell.", "The remaining notes are on the crystal's structure and ground state.", "The gap in r²SCAN is typically 20 to 30% too narrow, by our tests."], "structure": {"cell": {"a": 11.14, "b": 5.88, "c": 4.92, "beta": 110.15}, "sites": [["Ca", "4i", 0.2771, 0, 0.8355], ["Ge", "2a", 0, 0, 0], ["Ge", "4h", 0, 0.2641, 0.5], ["O", "4i", 0.0972, 0, 0.4031], ["O", "4i", 0.3949, 0, 0.5389], ["O", "8j", 0.0983, 0.2205, 0.8898]], "relaxed_in": "r²SCAN", "starting_structure": "a calculated one from the Open Quantum Materials Database"}, "values": {"r²SCAN_gap_without_the_coupling_eV": 3.89, "r²SCAN_gap_with_the_coupling_eV": 3.89, "valence_top_at": "zone-boundary point k = (1, 0, −0.5)", "conduction_bottom_at": "Γ", "valence_spin_splitting_meV": 0, "valence_spin_splitting_coefficient_α_eV_Å": 0, "conduction_spin_splitting_meV": 0, "conduction_spin_splitting_coefficient_α_eV_Å": 0}, "ground_state": {"method": "r²SCAN", "program": "dft", "energy_above_hull_meV_per_atom": 18, "magnetic_order": "none"}, "notes_on_the_results": {"notes": ["Without the coupling, neither edge is a threefold level that lies clear of the other bands, so no split-off energy is given."]}, "run_times": {"this_property": ["r²SCAN+SOC single point with band energies (13 atoms, 60 k-points, with a search for the band edges): 83 s on 16 vCPUs (AMD EPYC)."]}}